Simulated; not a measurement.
{"film": "amorphous In–Ga–Zn oxide (In:Ga:Zn = 2:1:2)", "defect": "one added H", "method": "Plane-wave PAW DFT in VASP 6.6.1, with the potentials In_d, Ga_d_GW, Zn, O and H, at 450 eV, in a periodic amorphous cell of about 72 metal atoms, made self-consistent at the one k-point (¼, ¼, ¼). Each run begins with a rough one in PBEsol, which in a charged cell gives a BRMIX warning, as it starts from neutral atoms. Every run is a single point at a structure that r²SCAN relaxed in our DFT code, in a cell that a learned potential had quenched. A defect's structure is a minimum from a search about one site. It needn't be the lowest there, nor its charge the stable one. The cell has one defect for about 100 O, and a uniform background cancels any charge. Its O are matched to the perfect film's by the least movement, which also names any vacant site, and a distance from the defect is from the nearest of that site and its H. r²SCAN and LAK are meta-GGAs, and HSE06 is a screened hybrid. A hyperfine coupling, as ESR or ENDOR sees it, is between the cell's one unpaired electron and a nucleus, with the atoms at rest, scalar relativity and no spin–orbit coupling. It has an isotropic (Fermi contact) part and a dipolar one, and its principal values include both. The core's polarisation is included for O, and left out for the metals. The nuclear g-factors are 5.586 for ¹H, −0.758 for ¹⁷O, 1.231 for ¹¹⁵In, 1.344 for ⁶⁹Ga and 0.350 for ⁶⁷Zn, from PySCF's table. An atom's spin is that within its own sphere, so the atoms' spins add up to less than one, and H's small sphere holds only about 37% of a neutral H atom's. The spread is the share of the atoms over which the spin lies, by the participation ratio of their spins' sizes. The pattern's standard deviation is that in field of all the ESR lines together, resolved splittings included, from the couplings of all the cell's In, Ga and H, taken as those isotopes, over all directions, at a g of 2 and in a much greater field. It isn't one line's width, and where one nucleus gives most of it, ESR may see separate lines. In, Ga and Zn count as bonded to O within 2.65, 2.35 and 2.5 Å, and to H within 2.45, 2.2 and 2.25, and H to O within 1.3.", "film's_making": "The film is modelled by 7 cubic, periodic and stoichiometric cells of 161 atoms, with no surface and no hydrogen of their own. A learned potential cooled each from a melt, at 10 K/ps from 1,900 to 700 K, at no pressure. 1 more of this film's cells was dropped for beginning to crystallise. r²SCAN relaxed the cells to zero pressure, though a cube keeps a shear stress of about 1 GPa, and aged them: it put a vacancy (neutral, and +2) or a proton at each O, or a hydride beside each metal atom, relaxed, undid that and relaxed again, and kept any form that was over 0.04 eV lower with no O–O or metal–metal bond. A wider search can still find lower ones. A sputtered or ALD film isn't made so, and its structure may differ.", "known_errors": "Such a form is almost never the stable one, and many sites have none. Of about 2,100, 99% lay over the mean of the two neighbouring charges in HSE06, and a neutral H atom by 1.7 to 3.2 eV. In eight small radicals in r²SCAN, each element's largest principal values were on average within 3% of those of PySCF with all electrons. In another, whose spin lies in a p orbital of O, r²SCAN's isotropic part there was 50% too large, and HSE06's 4%. At a Zn with spin in its d shell, the core's term that is left out can exceed the isotropic coupling. In six defects' cells in r²SCAN, four k-points moved the largest isotropic coupling by at most 3%, though in three the gap closed, so a larger cell, which wasn't tried, might not hold the electron so. LAK's and HSE06's values are at r²SCAN's structure, and would differ at their own. No second code has repeated a film.", "lab_check": "Against the largest principal values at ten nuclei, of interstitial Zn in ZnSe, H in CaF₂, muonium in MgO and the radicals ZnH, GaO and InO, HSE06's median miss was 5%, with eight within 30%, which passes our bars of 15% and three quarters. r²SCAN's was 5%, and LAK's 6%. But the only Ga and In among them, in GaO and InO, were 46 and 68% too small in HSE06, 30 and 44% in r²SCAN, and 10 and 12% in LAK. We found no measured coupling of a vacancy, or in a film.", "series": "Hyperfine couplings: added H atoms in amorphous In–Ga–Zn oxide (In:Ga:Zn = 2:1:2)", "cell": {"name": "cell 1, site 73", "atoms_with_no_defect": "In28 Ga14 Zn28 O91", "side_Å": 12.74, "film's_density_g/cm³": 6.03}, "charge": "0", "hydrogen_is": "H on metal", "about_this_form": ["This form is a minimum in r²SCAN, but not in HSE06. Relaxing it in HSE06 in our DFT code led to another structure, with a move of 1.6 Å and a formation energy about 2.5 eV lower, whose highest electron lies in the conduction band. All values here, HSE06's included, are at r²SCAN's structure."], "electrons": "one fewer than O²⁻, OH⁻, H⁻ and H₂ need, as with a neutral H atom or a hole on O", "energy_over_the_mean_of_the_two_neighbouring_charges'_forms_(at_−1,_the_one_that_was_searched_as_H⁻_on_metal)_in_HSE06_in_dft,_which_is_positive_if_this_form_is_never_the_stable_one_eV": 2.0, "spin's_spread": {"r²SCAN": 0.054, "LAK": 0.054, "HSE06": 0.044}, "atom_with_the_most_spin_in_its_sphere": {"r²SCAN": "H 161", "LAK": "H 161", "HSE06": "H 161"}, "nuclei,_which_are_any_H_and_the_atoms_with_the_most_spin_or_contact_density": [{"nucleus": "¹H of atom 161", "neighbours_(and_how_many_O_each_metal_has)": "Zn at 1.75 Å (4 O), Zn at 1.82 Å (3 O); nearest O at 2.33 and 2.44 Å", "spin_in_s,_p_and_d": {"r²SCAN": "0.193 0.000 0.000", "LAK": "0.193 0.000 0.000", "HSE06": "0.228 0.000 0.000"}, "isotropic_coupling_MHz": {"r²SCAN": 749, "LAK": 743, "HSE06": 866}, "principal_values_MHz": {"r²SCAN": [746, 748, 753], "LAK": [740, 742, 746], "HSE06": [863, 865, 870]}}, {"nucleus": "¹⁷O of atom 73", "neighbours_(and_how_many_O_each_metal_has)": "Ga at 1.91 Å (5 O), Zn at 1.92 Å (4 O), In at 2.06 Å (5 O)", "from_the_defect_Å": 2.33, "in_the_perfect_film": "Zn at 1.90 Å (4 O), Ga at 1.96 Å (5 O), In at 2.08 Å (5 O)", "moved_from_there_Å": 0.15, "spin_in_s,_p_and_d": {"r²SCAN": "0.006 0.112 0.000", "LAK": "0.006 0.115 0.000", "HSE06": "0.007 0.119 0.000"}, "isotropic_coupling_MHz": {"r²SCAN": -49.1, "LAK": -53.4, "HSE06": -50.3}, "principal_values_MHz": {"r²SCAN": [-27.5, -27.9, -92.1], "LAK": [-32.4, -32.9, -94.9], "HSE06": [-27.1, -27.5, -96.2]}}, {"nucleus": "¹⁷O of atom 101", "neighbours_(and_how_many_O_each_metal_has)": "Zn at 1.94 Å (4 O), Ga at 2.00 Å (5 O), In at 2.24 Å (5 O), In at 2.26 Å (5 O)", "from_the_defect_Å": 2.63, "in_the_perfect_film": "Zn at 1.93 Å (4 O), Ga at 2.01 Å (5 O), In at 2.22 Å (5 O), In at 2.25 Å (5 O)", "moved_from_there_Å": 0.05, "spin_in_s,_p_and_d": {"r²SCAN": "0.003 0.082 0.000", "LAK": "0.003 0.085 0.000", "HSE06": "0.003 0.078 0.000"}, "isotropic_coupling_MHz": {"r²SCAN": -23.5, "HSE06": -21.3}, "principal_values_MHz": {"r²SCAN": [-7.7, -8.0, -54.9], "LAK": [-11.7, -12.2, -57.9], "HSE06": [-6.1, -6.4, -51.5]}}, {"nucleus": "⁶⁷Zn of atom 63", "neighbours": "O at 1.92, 1.94, 2.01 and 2.04 Å; H at 1.75 Å; nearest metal Ga at 2.91 Å", "from_the_defect_Å": 1.75, "in_the_perfect_film": "O at 1.90, 1.93, 2.00 and 2.01 Å; nearest metal Ga at 2.86 Å", "moved_from_there_Å": 0.13, "spin_in_s,_p_and_d": {"r²SCAN": "-0.012 -0.001 0.094", "LAK": "-0.013 -0.004 0.101", "HSE06": "-0.013 0.001 0.082"}, "isotropic_coupling_MHz": {"r²SCAN": -55.1, "LAK": -56.0, "HSE06": -58.2}, "principal_values_MHz": {"r²SCAN": [-37.5, -52.1, -75.8], "LAK": [-37.4, -52.6, -77.9], "HSE06": [-40.6, -56.8, -77.1]}}, {"nucleus": "⁶⁷Zn of atom 45", "neighbours": "O at 1.90, 1.90 and 1.90 Å; H at 1.82 Å; nearest metal Zn at 3.02 Å", "from_the_defect_Å": 1.82, "in_the_perfect_film": "O at 1.86, 1.88 and 1.89 Å; nearest metal In at 3.13 Å", "moved_from_there_Å": 0.3, "spin_in_s,_p_and_d": {"r²SCAN": "-0.004 0.014 0.041", "LAK": "-0.005 0.013 0.042", "HSE06": "-0.005 0.016 0.036"}, "isotropic_coupling_MHz": {"r²SCAN": -21.7, "LAK": -21.8, "HSE06": -24.1}, "principal_values_MHz": {"r²SCAN": [-7.1, -27.2, -30.7], "LAK": [-6.8, -27.4, -31.1], "HSE06": [-9.4, -30.0, -32.9]}}, {"nucleus": "¹¹⁵In of atom 27", "neighbours": "O at 2.10, 2.12, 2.15, 2.24 and 2.32 Å; nearest metal Zn at 2.99 Å", "from_the_defect_Å": 3.68, "in_the_perfect_film": "O at 2.11, 2.12, 2.15, 2.22 and 2.33 Å; nearest metal Zn at 3.00 Å", "moved_from_there_Å": 0.07, "spin_in_s,_p_and_d": {"r²SCAN": "-0.001 -0.001 0.000", "LAK": "-0.002 -0.002 0.000", "HSE06": "-0.001 -0.001 0.000"}, "isotropic_coupling_MHz": {"r²SCAN": -40.3, "LAK": -43.7, "HSE06": -35.5}, "principal_values_MHz": {"r²SCAN": [-39.5, -40.3, -41.1], "LAK": [-42.9, -43.6, -44.5], "HSE06": [-34.9, -35.4, -36.4]}}, {"nucleus": "¹¹⁵In of atom 2", "neighbours": "O at 2.06, 2.09, 2.09, 2.11 and 2.17 Å; nearest metal Ga at 2.99 Å", "from_the_defect_Å": 3.77, "in_the_perfect_film": "O at 2.08, 2.09, 2.10, 2.11 and 2.15 Å; nearest metal Ga at 2.95 Å", "moved_from_there_Å": 0.05, "spin_in_s,_p_and_d": {"r²SCAN": "-0.003 0.000 0.003", "LAK": "-0.003 -0.001 0.003", "HSE06": "-0.003 -0.001 0.002"}, "isotropic_coupling_MHz": {"r²SCAN": -76.2, "LAK": -74.3, "HSE06": -77.7}, "principal_values_MHz": {"r²SCAN": [-72.3, -76.7, -79.7], "LAK": [-70.2, -74.9, -77.9], "HSE06": [-74.0, -78.6, -80.6]}}], "ESR_pattern's_standard_deviation_mT": {"whole": {"r²SCAN": 16.7, "LAK": 16.6, "HSE06": 18.4}, "without_the_nucleus_that_adds_most": {"r²SCAN": 10.0, "LAK": 10.1, "HSE06": 10.0}}, "run_times": ["r²SCAN single point with spin, and hyperfine couplings, in VASP (162 atoms): 1,641 s on 16 vCPUs (Intel Xeon).", "LAK single point with spin, and hyperfine couplings, in VASP (162 atoms): 2,124 s on 16 vCPUs (AMD EPYC).", "HSE06 single point with spin, and hyperfine couplings, in VASP (162 atoms): 3,799 s on 32 vCPUs (Intel Xeon)."]}